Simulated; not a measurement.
{"formula": "CaIrO3", "space_group": "Cmcm", "property": "band gap", "method": {"name": "HSE06, without phonons or spin–orbit coupling", "program": "dft", "known_error": "In our one test on a magnet of a 4d or 5d metal HSE06's gap was about 2 eV wider than the measured one, and in 44 magnetic insulators of 3d metals it missed by 0.7 eV on average."}, "notes": ["Whether the gap is direct is judged in the zone of the magnetic cell, which is twice as large as the crystal's primitive cell and folds its bands.", "HSE06 with spin–orbit coupling isn't set up here for magnets.", "Spin–orbit coupling, which is left out, may change this gap.", "An atomic sphere holds only a third to three quarters of a 4d or 5d ion's spin.", "The remaining notes are on the crystal's structure and ground state.", "Without a U, r²SCAN can turn an insulating oxide or halide with moments into a metal.", "The magnetic orders were compared without spin–orbit coupling, which is strong on Ir, and can change which is lowest.", "r²SCAN can give a metal moments that are too large, or that the real one lacks, and can choose the wrong order."], "caution": "Some of these results are doubtful; see the notes after them.", "values": {"band_gap_eV": 0.72, "gap_type": "direct", "least_direct_gap_eV": 0.72, "band_gap_with_spin_orbit_eV": null, "sizes_of_the_largest_moments_within_atomic_spheres_μB": {"Ir": 0.49, "O": 0.14}}, "measured": ["Measured: band gap 0.34 eV (post-perovskite, resistivity)."], "structure": {"cell": {"a": 3.17, "b": 9.777, "c": 7.288}, "sites": [["Ca", "4c", 0, 0.2483, 0.25], ["Ir", "4a", 0, 0, 0], ["O", "4c", 0, 0.9217, 0.25], ["O", "8f", 0, 0.3745, 0.5506]], "relaxed_in": "r²SCAN", "starting_structure": "a measured one from the Crystallography Open Database"}, "ground_state": {"method": "r²SCAN", "program": "dft", "energy_above_hull_meV_per_atom": 0, "band_gap_eV": 0.0, "band_gap_with_spin_orbit_eV": 0.0, "magnetic_order": "antiferromagnetic", "kind_of_order_is_decided_in_this_method": false}, "notes_on_the_results": {"notes": ["HSE06's state is the lower of two that were found with the d or f orbitals filled differently, by 2 meV per atom.", "HSE06 can hold up moments and open a false gap in a compound of a 4d or 5d metal that is really a metal, as many ruthenates and molybdates are.", "The structure was relaxed as a metal's, since r²SCAN leaves it no gap.", "The remaining notes are on the crystal's structure and ground state.", "Learned potentials relaxed some other structures of this formula and put them higher, and DFT didn't calculate them, so one may still be lower.", "The magnetic order is undecided, since the lowest states are too close to rank with confidence.", "Spin–orbit coupling takes the ground state's density of states at the Fermi level from 0.24 to 0.34 per eV per atom."]}, "run_times": {"this_property": ["HSE06 single point with band energies (20 atoms, 96 k-points, bands at 6 k-points, spin-polarised): 10 min on 16 vCPUs (AMD EPYC).", "HSE06 single point with band energies, 2 runs (20 atoms, 96 k-points, spin-polarised): 6.0 min (bands at 6 k-points) and 6.7 min (bands at 7 k-points) on 32 vCPUs (AMD EPYC).", "PBEsol+U single point, 6 runs (20 atoms, 15 k-points, spin-polarised): 8 to 62 s each on 4 vCPUs, summing to 2.4 min.", "PBEsol+U search for the lowest filling of the orbitals (20 atoms, 15 k-points, spin-polarised, light settings): 3.2 min on 4 vCPUs (Intel Xeon).", "Together these used 9.8 vCPU-hours."]}}